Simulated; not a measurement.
{"property": "adsorption energy beyond DFT", "adsorbate": "CO", "adsorbate_name": "carbon monoxide", "adsorbate_formula": "CO", "surface": "amorphous SiO₂ with 4.1 OH per nm²", "series": ["Adsorption of light diatomic gases on amorphous SiO₂ with 4.1 OH per nm², changing the molecule", "Adsorption of CO on hydroxylated amorphous oxides, changing the oxide", "Adsorption of CO on hydroxylated SiO₂, changing its form and face", "Adsorption of CO on the metals, nitrides and oxides that meet in selective deposition, changing the surface", "Adsorption of CO on amorphous SiO₂, changing how the surface is ended"], "definition": "The energy of the slab with one adsorbate, less those of the relaxed clean slab and the free adsorbate, so that a negative one means binding. It has no zero-point, thermal or spin–orbit term.", "slab": "The slab was cut from a glass that the learned potential PET-MAD-S 1.6 quenched from the melt, and that r²SCAN+rVV10 relaxed to zero stress. Its lower part is held, and the cut bonds there are capped with H or OH. That potential chose which silanols to condense, and annealed the top, and r²SCAN+rVV10 then chose among several forms. Its cell has 60 O, 29 Si and 12 H, and one adsorbate on one side, which is 0.69 per nm².", "structures": "A value beyond DFT is from single points on r²SCAN+rVV10's lattice and structures, and not at its own minimum. The structure with the adsorbate is the lowest found in which it stays whole, from poses that learned potentials proposed. No atom of it is within bonding distance of the surface, and it has no ordinary hydrogen bond.", "methods": {"RPA": "Exact exchange and the RPA's correlation on PBEsol's orbitals, with PAW, cutoffs of 570 eV for the orbitals and 200 eV for the response, and the DFT code's own corrections for that cutoff and for the mesh. It takes the whole slab, without spin, in a cell 22 Å high, with the Γ point, and the free adsorbate in a box. rSE adds renormalised single excitations.", "CCSD(T)-corrected": "The slab's value in RPA+rSE, plus CCSD(T)'s less RPA+rSE's on the slab's atoms that lie round the adsorbate, which are cut alike from the clean slab. With H on their 15 cut bonds they make a cluster of 2 separate pieces, H16O10Si7 and H2O. CCSD(T) is MP2, extrapolated from triple- and quadruple-zeta sets with half of the counterpoise correction, plus its difference from MP2 in the smaller set, with frozen cores, frozen natural orbitals and a tolerance of 1 meV. The sets are correlation-consistent, with diffuse functions on O. The cluster's RPA is extrapolated like its MP2, and its functionals take the larger set.", "the functionals": "Plane-wave PAW DFT, with a dipole correction and Gaussian smearing of 0.01 eV, extrapolated to none. r²SCAN+rVV10 relaxed the slabs at a cutoff of 570 eV with the Γ point. rev-vdW-DF2, RPBE-D3, HSE06-D3 and ωB97M-V are self-consistent single points on those structures, at 510 eV (570 for ωB97M-V). D3 is the dftd3 library's, with zero damping for RPBE and Becke–Johnson damping for HSE06. The free adsorbate is in a box, at Γ. The DFT code's cutoffs are the middle of a smooth edge, and its single points have its search for lower electronic states. The slab's runs have no spin, and that with the adsorbate was tested for a magnetic state."}, "known_errors": {"beyond DFT": "Against 14 measured energies of small molecules on hydroxylated silica, CCSD(T)-corrected erred by 0.43 eV (79%) on average, nearly all by binding too strongly, which missed our marks; r²SCAN+rVV10 erred by 0.51 eV (95%) in the same cases. All but one set a powder against the best site of one patch of glass, which is a hollow or a strained Si. In tests of convergence alone, a finer mesh or a higher response cutoff moved the RPA by 0.01 eV (1%) on average. A larger cluster moved the corrected value by 0.01 eV (1%). It also keeps the difference between RPA+rSE in plane waves and in Gaussians, which was 0.02 eV (2%) on average and 0.09 eV at most.", "the functionals": "Against 14 measured energies of small molecules on hydroxylated silica, r²SCAN+rVV10 failed our check. It missed them by 0.51 eV on average (95% of their mean), mostly binding too strongly, and changes between like cases by 0.30 eV (326%). The other methods' errors in the energies were 83% in rev-vdW-DF2, 78% in RPBE-D3, 101% in HSE06-D3 and 93% in ωB97M-V. All but one of those cases set a powder against the best site of a small patch of glass, which has deep hollows and strained Si. They leave out additions across a Si–O bond, by a rule made after the first results. On quartz, the one crystal, r²SCAN+rVV10's error was 5%. In 76 adsorptions of molecules on silicon and, less often, its oxide and nitride, mostly weak ones, the mean differences from our values corrected to CCSD(T) were 8% (0.05 eV) for r²SCAN+rVV10, 10% for rev-vdW-DF2, 12% for ωB97M-V, 15% for RPBE-D3 and 17% for HSE06-D3. In 70 random cases, two searches that were at least as thorough as this one differed by over 0.05 eV in five (by up to 1.2 eV, or about 50%), and in a sixth only one of them found a minimum with the molecule whole. So a lower structure is missed in a few per cent or more. In 25 cases, 1.3 to 2 times the area moved the energy by 0.02 eV on average (1%), and 0.19 at most. In 27 cases on nine crystalline faces, a slab half as thick again moved it by 0.01 eV on average (1%) and 0.08 at most, but on rutile TiO₂(110) the thickness moved it by up to 0.3 eV (12%). "}, "notes": ["This is one patch of 1.5 nm² of one glass, whose sites differ from each other and from other patches'. It has strained small rings, and hollows about 5 Å deep.", "The energies here count from a higher, metastable form."], "adsorption_energy_eV": {"CCSD(T)-corrected": -0.28, "RPA+rSE": -0.3, "RPA": -0.22, "r²SCAN+rVV10": -0.33, "rev-vdW-DF2": -0.31, "RPBE-D3": -0.32, "HSE06-D3": -0.36, "ωB97M-V": -0.31}, "agreement": "All the methods agree on the sign.", "parts_of_RPA+rSE_eV": {"without_correlation": 0.15, "RPA_correlation": -0.37, "single_excitations": -0.08}, "the_cluster": {"adsorption_energy_on_it_alone_eV": {"r²SCAN+rVV10": -0.28, "ωB97M-V": -0.25, "Hartree–Fock": 0.05, "MP2": -0.25, "RPA": -0.18, "RPA+rSE": -0.26, "CCSD(T)": -0.24}, "the_slab's_CCSD(T)_value_with_r²SCAN+rVV10_in_place_of_RPA+rSE_eV": -0.28, "whole_counterpoise_correction_of_extrapolated_MP2_eV": 0.01, "largest_T1_diagnostic": 0.018, "structure": {"about": "In Å, with z along the outward normal. The cluster's last 15 H are its caps.", "adsorbate": ["C 0.00 0.00 0.00", "O 0.78 -0.79 -0.15"], "cluster": ["O -1.61 0.08 -3.99", "Si 0.01 0.11 -3.87", "Si -2.89 -0.84 -3.62", "Si 0.72 -2.92 -3.39", "O 0.65 -1.29 -3.32", "O -0.77 -3.46 -3.16", "O 0.40 1.36 -2.89", "O 1.66 -3.62 -2.27", "Si -0.11 2.92 -2.80", "O -2.60 -1.38 -2.13", "Si 2.26 -4.97 -1.58", "O -1.63 2.94 -2.20", "Si -3.04 -2.51 -1.07", "Si -2.15 3.39 -0.70", "O 0.67 3.96 -1.83", "O -2.09 -2.26 0.22", "H -2.23 -2.79 1.01", "O -4.97 1.89 0.09", "H -4.06 1.72 0.37", "O -2.22 2.09 0.27", "H -1.52 1.43 0.25", "H 0.47 0.37 -5.26", "H -2.98 -2.00 -4.54", "H -4.17 -0.10 -3.74", "H 1.16 -3.38 -4.73", "H -1.34 -4.19 -2.90", "H 0.10 3.52 -4.14", "H 2.81 -5.90 -2.60", "H 1.27 -5.68 -0.73", "H 3.38 -4.60 -0.67", "H -2.81 -3.88 -1.60", "H -4.47 -2.29 -0.76", "H -3.52 3.94 -0.78", "H -1.24 4.44 -0.17", "H 0.21 4.71 -1.44", "H -5.05 2.69 -0.44"]}}, "run_times": ["r²SCAN+rVV10 and ωB97M-V on capped clusters or the free adsorbate, in a quadruple-zeta basis, in the DFT code (38 atoms): 11 s on one H200.", "r²SCAN+rVV10 and ωB97M-V on capped clusters or the free adsorbate, in a quadruple-zeta basis, in the DFT code (2 atoms): 4 s on 16 vCPUs (AMD EPYC).", "MP2 on capped clusters or the adsorbate, in triple- and quadruple-zeta bases, in the DFT code (38 atoms): 74 s on one H200.", "MP2 on capped clusters or the adsorbate, in triple- and quadruple-zeta bases, in the DFT code (2 atoms): 4 s on 16 vCPUs (AMD EPYC).", "the RPA on PBEsol's orbitals, for capped clusters or the adsorbate, in triple- and quadruple-zeta bases, in the DFT code (36 atoms): 74 s on one H200.", "the RPA on PBEsol's orbitals, for capped clusters or the adsorbate, in triple- and quadruple-zeta bases, in the DFT code (2 atoms): 4 s on 16 vCPUs (AMD EPYC).", "CCSD(T) on capped clusters or the free adsorbate, in a triple-zeta basis, in the DFT code (38 atoms): 34 s on one H200.", "CCSD(T) on capped clusters or the free adsorbate, in a triple-zeta basis, in the DFT code (2 atoms): 4 s on 16 vCPUs (AMD EPYC).", "the RPA on PBEsol's orbitals, in the DFT code, 2 runs (101 to 103 atoms): 55 to 61 s each on one H200.", "the RPA on PBEsol's orbitals, for the free adsorbate, in the DFT code (2 atoms): 14 s on one H200."]}